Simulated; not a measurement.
{"formula": "Cs2WI2Cl4", "space_group": "I4/mmm", "property": "relaxed structure and formation energy", "method": {"name": "r²SCAN+U+rVV10 (U = 3 eV on W)", "program": "dft", "known_error": "On oxides and halides with a U in our tests, it missed measured formation enthalpies by 0.03 eV per atom and volumes by 2% on average. Its competing phases and elements may have used any of our builds. Put on one zero, their energies agreed within 0.13 meV per atom in nine of ten, but about one magnetic run in fifty ended in another state."}, "notes": ["A learned potential took the relaxation's first steps, and DFT finished it. No distortion of lower symmetry was looked for, except any that an order of spins or orbitals brings, so the crystal may be unstable against one.", "The values with spin–orbit coupling rest on a further run, with no atom moved and the spins started along c. All the others leave it out.", "The hull is built from a list of measured and predicted phases of these elements, in the same method. Most of those were relaxed by a learned potential and then loosely by DFT, which in a few left the potential's cell as it was.", "The energies of the metals with a U, and of O₂, F₂ and Cl₂, each have a shift that is fitted to measured formation enthalpies.", "The formation energy is relative to bcc Cs, W's fitted energy, solid I₂ and Cl₂'s fitted energy.", "Our list of phases has no other structure of this formula, so none was compared.", "Its gap is called direct or indirect in the zone of the magnetic cell, which is twice as large as the crystal's primitive cell and folds its bands.", "The formation energy isn't corrected for spin–orbit coupling.", "The magnetic orders were compared without spin–orbit coupling, which is strong on W, and can change which is lowest.", "r²SCAN+U+rVV10 can choose the wrong magnetic order, or give one to a crystal that really has none."], "caution": "Some of these results are doubtful; see the notes after them.", "values": {"formation_energy_eV_per_atom": -1.462, "energy_above_hull_meV_per_atom": 11, "band_gap_eV": 1.49, "gap_is_direct": true, "least_direct_gap_eV": 1.49, "density_g_per_cm3": 4.55, "volume_Å3_per_atom": 34.26, "magnetic_order": "antiferromagnetic", "kind_of_order_is_decided_in_this_method": true, "net_moment_μB_per_formula_unit": 0.0, "band_gap_with_spin_orbit_eV": 1.25, "dimensions_of_bonding": 3, "is_polar": false, "nearest_neighbours_Å": {"W–Cl": 2.39, "W–I": 2.8, "Cs–Cl": 3.77}, "neighbours": {"Cs": "8 Cl at 3.77 Å and 4 I at 3.88 Å [CsCl₈I₄ cuboctahedron]", "W": "4 Cl at 2.39 Å and 2 I at 2.80 Å [WCl₄I₂ octahedron]", "I": "1 W at 2.80 Å and 4 Cs at 3.88 Å", "Cl": "1 W at 2.39 Å and 4 Cs at 3.77 Å"}, "lowest_mixture_of_other_formulas": [{"formula": "Cs2WCl6", "space_group": "Fm-3m", "share_of_atoms": 0.667, "formation_energy_eV_per_atom": -1.737, "structure_is_from": "the Materials Project"}, {"formula": "Cs3W2I9", "space_group": "P6_3/mmc", "share_of_atoms": 0.259, "formation_energy_eV_per_atom": -0.945, "structure_is_by_analogy": true}, {"formula": "CsI3", "space_group": "Pnma", "share_of_atoms": 0.074, "formation_energy_eV_per_atom": -0.954, "structure_is_from": "the Materials Project"}], "energy_above_that_mixture_meV_per_atom": 11}, "structure": {"cell": {"a": 7.743, "c": 10.287}, "sites": [["Cs", "4d", 0, 0.5, 0.25], ["W", "2a", 0, 0, 0], ["I", "4e", 0, 0, 0.2725], ["Cl", "8h", 0.218, 0.218, 0]], "relaxed_in": "r²SCAN+U+rVV10 (U = 3 eV on W)", "before_relaxation": {"source": "a calculated one from the Alexandria database", "space_group": "I4/mmm", "cell": {"a": 7.971, "c": 10.781}, "sites": [["Cs", "4d", 0, 0.5, 0.25], ["W", "2a", 0, 0, 0], ["I", "4e", 0, 0, 0.2593], ["Cl", "8h", 0.2122, 0.2122, 0]]}}, "notes_on_the_results": {"notes": ["Occupations of the d shells' natural orbitals, out of 1 for each spin, with U = 3 eV on W: W, majority 0.99 × 2, 0.44, 0.42, 0.23 and minority 0.39, 0.37, 0.18, 0.14 × 2.", "The electrons with a U may settle in several states, and this is the lowest that a search found in this cell.", "The gap in r²SCAN+U+rVV10 may be too narrow, but a U on Mo or W can also open a gap in a crystal that is really a metal."]}, "run_times": {"relaxation_and_ground_state": ["The learned potential PET-MAD, first guess at the structure, which DFT may not use (9 atoms): 18 s on 4 vCPUs (AMD EPYC).", "r²SCAN+U+rVV10 single point, 10 runs (spin-polarised): from 11 s (9 atoms, 3×3×3 k-mesh, light settings) to 24 s (9 atoms, 128 k-points) on 4 vCPUs (Intel Xeon), summing to 3.0 min.", "r²SCAN+U+rVV10 single point (18 atoms, 64 k-points, spin-polarised): 13 s on 16 vCPUs (Intel Xeon).", "r²SCAN+U+rVV10 search for the lowest filling of the orbitals, 2 runs (spin-polarised, light settings): 27 s (18 atoms, 4 k-points) and 3.6 min (9 atoms, 2×2×2 k-mesh) on 4 vCPUs (Intel Xeon).", "r²SCAN+U+rVV10 relaxation (9 atoms, 3×3×3 k-mesh, spin-polarised, 5 steps): 21 s on 4 vCPUs (Intel Xeon).", "r²SCAN+U+rVV10 single point (9 atoms, 3×3×3 k-mesh, light settings): 11 s on 4 vCPUs (Intel Xeon).", "r²SCAN+U+rVV10 single point with band energies, 3 runs (18 atoms, spin-polarised): from 17 s (18 k-points, bands at 11 k-points) to 34 s (64 k-points, bands at 13 k-points) on 16 vCPUs (Intel Xeon), summing to 80 s.", "r²SCAN+U+rVV10+SOC single point with band energies, 2 runs (18 atoms, 18 k-points): 16 s (bands at 11 k-points) and 19 s (with a search for the band edges over many further k-points) on 16 vCPUs (AMD EPYC).", "Together these used 66 vCPU-minutes."]}}